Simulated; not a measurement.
{"formula": "PdAu2F8", "space_group": "P2_1/c", "property": "band gap", "method": {"name": "HSE06, without phonons or spin–orbit coupling", "program": "dft", "known_error": "In our one test on a magnet of a 4d or 5d metal HSE06's gap was about 2 eV wider than the measured one, and in 44 magnetic insulators of 3d metals it missed by 0.7 eV on average."}, "notes": ["Excitations within a partly filled d shell can absorb light far below this gap.", "Spin–orbit coupling, which is left out, may change this gap.", "Coordinates of k are in the reciprocal axes of the conventional cell.", "The remaining notes are on the crystal's structure and ground state.", "r²SCAN can choose the wrong magnetic order, or give one to a crystal that really has none."], "values": {"band_gap_eV": 3.35, "gap_type": "indirect", "valence_top_at": "Γ", "conduction_bottom_at": "zone-boundary point k = (0.5, 0, −0.5)", "least_direct_gap_eV": 3.39, "least_direct_gap_at": "zone-boundary point k = (0.5, 0, −0.5)", "band_gap_with_spin_orbit_eV": null}, "structure": {"cell": {"a": 5.193, "b": 10.935, "c": 7.656, "beta": 133.37}, "sites": [["Pd", "2a", 0, 0, 0], ["Au", "4e", 0.2522, 0.186, 0.5172], ["F", "4e", 0.0662, 0.6027, 0.2943], ["F", "4e", 0.0681, 0.1553, 0.857], ["F", "4e", 0.4424, 0.0284, 0.6785], ["F", "4e", 0.455, 0.7293, 0.182]], "relaxed_in": "r²SCAN", "starting_structure": "a measured one from the Crystallography Open Database"}, "ground_state": {"method": "r²SCAN", "program": "dft", "energy_above_hull_meV_per_atom": 0, "band_gap_eV": 1.72, "band_gap_with_spin_orbit_eV": 1.66, "magnetic_order": "antiferromagnetic"}, "notes_on_the_results": {"notes": ["HSE06 with spin–orbit coupling isn't set up here for magnets. The change that the coupling makes in r²SCAN would leave a gap of 3.28 eV, but what it does to this partly filled shell there needn't hold in HSE06."]}, "run_times": {"this_property": ["HSE06 single point with band energies (22 atoms, 24 k-points, bands at 7 k-points, spin-polarised): 95 s on 16 vCPUs (AMD EPYC)."]}}